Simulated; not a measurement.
{"formula": "Ca2BiScO6", "space_group": "P2_1/c", "property": "refractive index and optical absorption", "method": {"name": "r²SCAN by independent particles, moved to HSE06's gap, without excitons, local fields, phonons or spin–orbit coupling", "program": "dft", "known_error": "In our tests on 54 crystals with direct gaps over 1.2 eV, it missed the refractive index measured below the gap by 3% on average, while Abbe numbers were about a quarter too high, and absorption near the edge was often only half the measured."}, "notes": ["If p, d or f levels of Bi form a band edge, spin–orbit coupling mixes them, which can brighten a weak or forbidden transition, though not one that parity forbids.", "The onsets share the error of HSE06's gap. In our tests on 150 semiconductors to which it gave 1 to 4 eV, HSE06 missed the measured gap by 0.3 eV on average, and was up to about 1 eV too narrow in ionic ones.", "The remaining notes are on the crystal's structure and ground state.", "The gap in r²SCAN is typically 20 to 30% too narrow, by our tests."], "values": {"refractive_index_at_long_wavelengths": 2.03, "electronic_permittivity": 4.12, "refractive_index_at_589_nm": 2.09, "refractive_index_at_589_nm_by_polarisation": {"at 24° from c": 2.08, "at 10° from a": 2.09, "along b": 2.1}, "birefringence_at_long_wavelengths": 0.015, "birefringence_at_589_nm": 0.015, "abbe_number": 23, "onset_of_direct_absorption_at_1_per_μm_eV": 4.16, "onset_above_band_gap_eV": 0.43, "onset_of_direct_absorption_at_10_per_μm_eV": 4.31, "direct_absorption_at_589_nm_per_μm": 0, "efficiency_of_an_ideal_solar_cell_0.5_μm_thick_by_direct_absorption_percent": 0.0}, "structure": {"cell": {"a": 5.57, "b": 5.769, "c": 9.739, "beta": 124.76}, "sites": [["Ca", "4e", 0.2655, 0.0553, 0.7502], ["Bi", "2a", 0, 0, 0], ["Sc", "2d", 0.5, 0, 0.5], ["O", "4e", 0.1396, 0.0437, 0.2495], ["O", "4e", 0.2542, 0.7001, 0.0583], ["O", "4e", 0.3605, 0.2, 0.0573]], "relaxed_in": "r²SCAN", "starting_structure": "a calculated one from the Alexandria database"}, "ground_state": {"method": "r²SCAN", "program": "dft", "energy_above_hull_meV_per_atom": 0, "magnetic_order": "none"}, "notes_on_the_results": {"notes": ["Every transition is moved up by 1.05 eV, which makes the least direct gap 3.88 eV, as in HSE06. The band gap in HSE06 is 3.73 eV, and without phonons nothing is absorbed between the two.", "The transition across r²SCAN's least direct gap, at Γ, is weak: its Kane energy 2|p|²/m is 0.04 eV, as a mean over polarisations. The first transition at that point whose mean Kane energy is 1 eV or more lies 0.37 eV higher.", "The polarisations' onsets lie close together: their spread, from where one reaches 1 per μm to where all do, is 0.06 eV.", "Up to 11 eV, the mean ε₂, smoothed, has peaks of 5.1 at 4.7 eV, 6.0 at 7.5 eV and 5.2 at 9.7 eV."]}, "run_times": {"this_property": ["HSE06 single point with band energies (20 atoms, 36 k-points, bands at 9 k-points): 37 s on 16 vCPUs (AMD EPYC).", "r²SCAN single point with independent-particle optics, 2 runs (20 atoms, 72 k-points): 25 s (1 k-point for the optics, 61 empty bands) and 7.0 min (87 empty bands) on 4 vCPUs (AMD EPYC).", "Together these used 40 vCPU-minutes."]}}